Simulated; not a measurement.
{"formula": "Ta2N3", "space_group": "Pnma", "property": "Seebeck coefficient against doping and temperature", "of": {"carriers": "electrons"}, "method": {"name": "Boltzmann equation at a constant relaxation time, on r²SCAN's bands with spin–orbit coupling", "program": "The DFT code and BoltzTraP2 26.3.1", "known_error": "In our tests on six undoped semimetals at 300 K, it had the wrong sign in four, and missed the measured coefficients by 9 to 177 μV/K. In later tests with the DFT code on ScAs and WSi₂, whose bands overlap by over 1 eV, it had the right signs, and missed their small coefficients by up to 7 μV/K. Our only test on a doped crystal whose bands overlap by over 0.1 eV in r²SCAN was Cu₃SbSe₄, which is really a semiconductor, and there it missed measured coefficients by up to 340 μV/K. Our checks add no k-points between the lines that a note describes, so a value can occasionally be off by several times what they show, above all where many bands cross near an edge, as in a supercell."}, "notes": ["Each mass is that of one parabolic band with as many electrons and the same conductivity or Seebeck coefficient. Those are of the electrons alone, and count the undoped crystal's own among them. The Seebeck mass is null where no such band was found.", "The values without an axis are for grains of all orientations side by side.", "While one sign of carrier conducts, the coefficient depends on how the relaxation time changes with energy, and not on its length. The second set of values has scattering in proportion to the density of states, which in doped crystals missed measurements by more, nearly always falling short, and sometimes had the wrong sign. Among undoped semimetals it had the measured sign in CoSi, NbP, NbAs, TaAs and ScAs, but on r²SCAN's bands not in Fe₂VAl.", "Doping only moves the Fermi level in the static crystal's bands, which is crude at 10²¹ per cm³. Phonon drag and polarons are left out, and whether the crystal can be so doped or so heated isn't calculated."], "caution": "Some of these results are doubtful; see the notes after them.", "structure": {"cell": {"a": 8.19, "b": 2.981, "c": 8.148}, "sites": [["Ta", "4c", 0.021, 0.25, 0.1869], ["Ta", "4c", 0.1938, 0.25, 0.5051], ["N", "4c", 0.121, 0.25, 0.9515], ["N", "4c", 0.2802, 0.25, 0.1998], ["N", "4c", 0.4535, 0.25, 0.8747]], "relaxed_in": "r²SCAN", "starting_structure": "a calculated one from the Materials Cloud three-dimensional crystals database, as copied in the data set Massive Atomic Diversity"}, "values": {"net_doping_per_cm3": [1e+18, 1e+19, 1e+20, 1e+21], "seebeck_coefficient_microvolt_per_K": {"300 K": [5, 5, 5, 6], "600 K": [11, 11, 11, 12], "900 K": [17, 17, 18, 20]}, "seebeck_coefficient_with_scattering_by_density_of_states_microvolt_per_K": {"300 K": [13, 13, 13, 14], "600 K": [26, 26, 27, 30], "900 K": [40, 40, 40, 43]}, "seebeck_coefficient_by_axis_microvolt_per_K": {"a": {"300 K": [0, 0, 0, -1], "600 K": [-3, -3, -3, -3], "900 K": [-5, -5, -5, -5]}, "b": {"300 K": [5, 5, 5, 7], "600 K": [11, 11, 12, 15], "900 K": [18, 18, 19, 23]}, "c": {"300 K": [14, 14, 14, 13], "600 K": [35, 35, 34, 32], "900 K": [54, 54, 53, 52]}}, "conductivity_over_relaxation_time_1e18_per_ohm_m_s": {"300 K": [130, 130, 130, 130], "600 K": [130, 130, 130, 130], "900 K": [130, 130, 130, 130]}, "conductivity_over_relaxation_time_by_axis_1e18_per_ohm_m_s": {"a": {"300 K": [110, 110, 110, 110], "600 K": [110, 110, 110, 110], "900 K": [110, 110, 110, 110]}, "b": {"300 K": [230, 230, 230, 220], "600 K": [220, 220, 220, 220], "900 K": [220, 220, 220, 210]}, "c": {"300 K": [57, 57, 57, 54], "600 K": [60, 60, 59, 55], "900 K": [64, 64, 63, 59]}}, "undoped_seebeck_coefficient_microvolt_per_K": {"300 K": 5, "600 K": 11, "900 K": 17}, "undoped_seebeck_coefficient_with_scattering_by_density_of_states_microvolt_per_K": {"300 K": 13, "600 K": 26, "900 K": 40}, "undoped_seebeck_coefficient_by_axis_microvolt_per_K": {"a": {"300 K": 0, "600 K": -3, "900 K": -5}, "b": {"300 K": 5, "600 K": 11, "900 K": 18}, "c": {"300 K": 14, "600 K": 35, "900 K": 54}}, "undoped_conductivity_over_relaxation_time_1e18_per_ohm_m_s": {"300 K": 130, "600 K": 130, "900 K": 130}, "undoped_conductivity_over_relaxation_time_by_axis_1e18_per_ohm_m_s": {"a": {"300 K": 110, "600 K": 110, "900 K": 110}, "b": {"300 K": 230, "600 K": 220, "900 K": 220}, "c": {"300 K": 57, "600 K": 60, "900 K": 64}}, "undoped_carriers_of_each_sign_per_cm3": {"300 K": 6.3e+21, "600 K": 6.3e+21, "900 K": 6.2e+21}, "fermi_level_above_the_conduction_band_bottom_eV": {"300 K": [0.99, 0.99, 0.99, 1.02], "600 K": [0.98, 0.98, 0.99, 1.02], "900 K": [0.98, 0.98, 0.98, 1.01]}, "conductivity_mass_in_electron_masses": {"300 K": [2.2, 2.2, 2.2, 2.3], "600 K": [2.2, 2.2, 2.2, 2.3], "900 K": [2.2, 2.2, 2.2, 2.3]}, "seebeck_mass_in_electron_masses": {"300 K": [null, null, null, null], "600 K": [null, null, null, null], "900 K": [null, null, null, null]}, "overlap_of_these_bands_eV": 1.35}, "ground_state": {"method": "r²SCAN", "program": "dft", "energy_above_hull_meV_per_atom": 55, "magnetic_order": "none"}, "notes_on_the_results": {"notes": ["The undoped crystal's own electrons and holes change the coefficient by 10 μV/K or more up to 10²¹ per cm³ at 300 K, up to 10²¹ at 600 K and up to 10²¹ at 900 K, and the second set's often at heavier doping and lower temperature too. Those values, of which some even have their sign reversed, hang on the overlap, and on giving electrons and holes the same relaxation time. r²SCAN can close a real gap. HSE06 gives these bands no gap.", "The bands have an overlap of 1.35 eV, against an overlap of 1.35 eV without spin–orbit coupling. A narrow gap or an overlap can change much with the method, and these results with it.", "Within 0.3 eV of their bottom, the conduction bands have minima at the zone-boundary point k = (0.5, 0, 0.5) (one valley, shared by 2 bands). Here k is in the reciprocal axes of the conventional cell. Valleys with a barrier of under 15 meV between them count as one. Where two bands cross, the interpolation can make the crossing look like a valley.", "The sums count the calculated bands' states within 1.2 eV of the band edges, with BoltzTraP2's limit on the Fermi function's argument (fd._FD_XMAX) set to 60. For the second set, our script finds the mean squared velocity at each energy in bins of 0.005 meV, on up to eight randomly shifted k-meshes.", "BoltzTraP2 interpolated the bands from 2,185 k-points that symmetry leaves distinct, and misses further points in and around the overlap by about 1 meV. The crystal's lattice planes lie up to 8.2 Å apart, so each k-point near a band edge was put on a line of 12 across the zone, at right angles to those planes. As a check, the sums were repeated with lines of half as many, and with a Fourier series that is smoother from one line to the next, and on a coarser mesh of the interpolated bands, each time with other random shifts. That changes the given tables of Seebeck coefficients and conductivities by 3% or less, with a coefficient's size taken as at least 86 μV/K and at most 500.", "If the real crystal has a gap, even HSE06 may leave it too narrow or closed, since the structure was relaxed without one, which can move the bonds that set it.", "The undoped values hang on the overlap, and the coefficient above all on the assumption that electrons and holes have the same relaxation time.", "No doping that was calculated gives the coefficient the carriers' own sign, so they have no power factor."]}, "run_times": {"this_property": ["r²SCAN+SOC single point with band energies, 13 runs (20 atoms, 264 k-points): from 36 s (bands at 50 k-points) to 7.8 min (bands at 231 k-points) on 16 vCPUs, summing to 28 min.", "BoltzTraP2, band interpolation and Boltzmann transport, 4 runs (20 atoms, 13 bands): from 39 s to 2.2 min (both of those: 2,185 irreducible k-points) on 4 vCPUs, summing to 6.0 min.", "BoltzTraP2, band interpolation and search for valleys (20 atoms, 13 bands, 806 irreducible k-points): 27 s on 4 vCPUs (AMD EPYC).", "Together these used 7.9 vCPU-hours."]}}